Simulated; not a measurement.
{"formula": "Ba2Pd2Zn15", "space_group": "R-3m", "property": "optical response and colour of a metal", "method": {"name": "r²SCAN", "program": "dft", "known_error": "In our tests on 21 metals, its reflectance near 633 nm missed the measured one by 4 percentage points in the median, but by 19 to 28 in copper, TiN and AuAl₂, and in an earlier test by 38 in VN."}, "notes": ["The spectrum is that of independent particles, without local fields or spin–orbit coupling. The free electrons' damping isn't calculated, but taken as 0.1 eV. The transitions between bands are smeared by 0.1 eV, and their lifetimes, which would smooth peaks and dips, are left out.", "A reflectance is a flat surface's at normal incidence, and the colour is that of its mirror reflection in daylight. They and ε are means over polarisations. The film is free-standing and has that mean ε, and the sunlight is AM1.5G. The sphere is far smaller than the wavelength, and a value for a range is a mean over photon energy.", "The lowest plasmon is taken as the first energy at which ε₁ rises through zero with an ε₂ under 2, or under 5 if that zero is sharp. The strongest peak of energy loss can lie far higher. Over 8 eV ε₁ often grazes zero, so the plasmon can be many eV wide, and another zero could have counted. Its energy hasn't been tested against measurement."], "values": {"unscreened_plasma_energy_of_free_electrons_eV": 3.73, "least_unscreened_plasma_energy_over_polarisations_eV": 3.05, "polarisation_of_plasmon_and_onset": "along c", "lowest_plasmon_eV": 11.63, "interband_onset_eV": null, "reflectance_percent": {"450 nm": 64, "550 nm": 69, "633 nm": 67, "650 nm": 68}, "permittivity_at_633_nm": {"ε1": -12, "ε2": 21}, "interband_ε2": {"0.5 eV": 145, "0.75 eV": 81, "1 eV": 55, "1.25 eV": 37, "1.5 eV": 26, "2 eV": 21, "3 eV": 11, "5 eV": 4.8}, "plasmonic_quality_−ε1/ε2_at_633_nm": 0.57, "colour_CIELAB": {"L*": 86, "a*": -2, "b*": 3, "C*": 4}, "sunlight_absorbed_by_an_opaque_piece_percent": 28, "daylight_through_a_10_nm_film_percent": 21, "width_of_hyperbolic_range_eV": 0.0, "absorption_of_a_small_sphere_in_water_um2_per_um3": {"400 to 700 nm": 15, "700 to 1350 nm": 3.3}, "mean_interband_ε2_from_800_to_2500_nm": 61}, "structure": {"cell": {"a": 9.258, "c": 13.383}, "sites": [["Ba", "6c", 0, 0, 0.3454], ["Pd", "6c", 0, 0, 0.1071], ["Zn", "9d", 0.5, 0, 0.5], ["Zn", "18f", 0.2749, 0, 0], ["Zn", "18h", 0.1617, 0.8383, 0.1748]], "relaxed_in": "r²SCAN", "starting_structure": "a calculated one from the Alexandria database"}, "ground_state": {"method": "r²SCAN", "program": "dft", "energy_above_hull_meV_per_atom": 71, "magnetic_order": "none"}, "notes_on_the_results": {"notes": ["The free electrons' plasma energy is 3.73 eV (3.0 across c and 4.8 along c). The plasmon is given for light polarised along c, where the crystal conducts best. With the transitions between bands, the lowest plasmon lies at 11.63 eV, where that polarisation's ε₁ rises through zero and ε₂, with the free electrons' part, is 0.98.", "For light polarised along c, the ε₂ of the transitions between bands is already over 1 at 0.3 eV, the lowest energy that is looked at, so no onset is given. A clear window, in which it stays under 1 just above the plasmon, is looked for only where the plasmon lies under 5 eV.", "The absorption of a small sphere of it in water has no strong, clear peak between 0.5 and 5 eV, but rises to 117 μm² per μm³ by 5 eV. The sphere's plasmon needs ε₁ near −3.5 and a small ε₂.", "From 0.3 eV, the lowest energy that is looked at, to 0.36 eV, ε₁ is negative for one polarisation and positive for another. But to count as hyperbolic it has to be larger in size than ε₂ in both, and no such range is 0.05 eV wide. Within that stretch it comes nearest at 0.32 eV, where ε is 3.2 + 204i across c and −240 + 439i along c."]}, "run_times": {"this_property": ["r²SCAN single point with independent-particle optics (19 atoms, 200 k-points, 238 bands, k·p interpolation between the k-points): 8.8 min on 4 vCPUs (Intel Xeon)."]}}